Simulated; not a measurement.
{"formula": "Sr2ScGaTe5", "space_group": "Cmc2_1", "property": "surface energy and band edges", "of": {"face": "(0 0 1)", "terminations": ["Sr, with Te at 0.72 Å and Sr at 1.86 Å beneath it as cut", "Te, with Ga at 0.84 Å beneath it as cut"]}, "method": {"name": "r²SCAN+rVV10 on a slab", "program": "dft"}, "notes": ["The cut breaks 11.9 Sr–Te (3.32 to 3.61 Å) and 2.4 Ga–Te (2.56 Å) bonds per nm², for the two new faces together.", "The slab's two sides differ, so its energy and stress are their means, and any pair of numbers is in the order of the terminations.", "The slab is bare and stoichiometric. A learned potential (PET-OMat) chose its cut.", "The values leave out spin–orbit coupling.", "The remaining notes are on the crystal's structure and ground state.", "Without spin–orbit coupling, a narrow gap in r²SCAN+rVV10 of a compound of Sb, Te, Hg or Tl can be too wide as well as too narrow.", "With spin–orbit coupling a gap in r²SCAN+rVV10 is usually too narrow, so it needn't be nearer the real one than the gap without."], "caution": "Some of these results are doubtful; see the notes after them.", "structure": {"cell": {"a": 4.292, "b": 19.579, "c": 13.624}, "sites": [["Sr", "4a", 0, 0.1202, 0], ["Sr", "4a", 0, 0.1281, 0.3635], ["Sc", "4a", 0, 0.207, 0.6594], ["Ga", "4a", 0, 0.4388, 0.2514], ["Te", "4a", 0, 0.0488, 0.6376], ["Te", "4a", 0, 0.2923, 0.0162], ["Te", "4a", 0, 0.3093, 0.313], ["Te", "4a", 0, 0.3523, 0.6796], ["Te", "4a", 0, 0.4983, 0.9162]], "relaxed_in": "r²SCAN+rVV10", "starting_structure": "a calculated one from the Alexandria database", "slab": {"atoms": 36, "thickness_A": 27.2, "surface_cell": {"a": 4.29, "b": 10.02, "gamma": 77.6}}}, "values": {"mean_surface_energy_J_per_m2": null, "ionisation_energy_eV": null, "electron_affinity_eV": null}, "ground_state": {"method": "r²SCAN+rVV10", "program": "dft", "energy_above_hull_meV_per_atom": 16, "magnetic_order": "none"}, "notes_on_the_results": {"notes": ["As cut, the slab has an electric field inside, from a polar cut or from charge that passes between its sides, and it wasn't relaxed. Another termination of this face needn't have one. Such a field tilts a slab's levels, and makes its energy depend on its thickness. So its figures are unreliable, and none is given as a value."], "on_the_method": {"known_error": "None applies, since it gives no value."}}, "run_times": {"this_property": ["The learned potential PET-OMat, first guess at the structure, which DFT may not use (18 atoms): 9 s on 4 vCPUs (Intel Xeon).", "The learned potential PET-OMat, screening and relaxations of candidate slabs, 4 runs (at most 128 atoms): from 68 s (1 face) to 8.6 min (14 faces) on 16 vCPUs (AMD EPYC), summing to 13 min.", "r²SCAN+rVV10 relaxation in a fixed cell, 9 runs (cell with vacuum): from 82 s (36 atoms, 12 k-points, 6 steps) to 9.8 min (90 atoms, 4 k-points, 13 steps) on 16 vCPUs (Intel Xeon), summing to 42 min.", "r²SCAN+rVV10 single point, 25 runs: from 16 s (18 atoms, 63 k-points) to 8.6 min (54 atoms, 52 k-points, cell with vacuum) on 16 vCPUs, summing to 71 min.", "r²SCAN+rVV10 single point with band energies, 5 runs: from 16 s (18 atoms, 60 k-points, bands at 1 k-point) to 20 min (144 atoms, 6 k-points, bands at 9 k-points, cell with vacuum) on 16 vCPUs (Intel Xeon), summing to 50 min.", "r²SCAN+rVV10 single point with band energies (18 atoms, 40 k-points, bands at 1 k-point): 59 s on 4 vCPUs (Intel Xeon).", "HSE06 single point (18 atoms, 24 k-points): 36 s on 32 vCPUs (Intel Xeon).", "HSE06 single point, 2 runs (36 atoms, 8 k-points, cell with vacuum): 2.8 to 9.5 min each on 16 vCPUs (Intel Xeon).", "Together these used 51 vCPU-hours.", "These runs were for 8 cuts of its faces together."]}}